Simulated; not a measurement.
{"conductor": "Rh (fcc)", "grain_boundary": "asymmetric 52.2° boundary (3 -4 0)/(2 -11 10) (Σ75)", "guest": "C", "series": ["One C atom in each repeat of the asymmetric 52.2° boundary (3 -4 0)/(2 -11 10) (Σ75) of Rh (fcc)"], "method_of_the_energies": "Plane-wave PAW DFT in our DFT code, at 0 K, without vibrations or spin–orbit coupling. The periodic cell has 236 atoms, and two boundaries about 15 Å apart, which an inversion makes alike. r²SCAN relaxed its atoms (to 0.015 eV/Å, on a coarser mesh, and without the program's test for saddles) and its third vector. The energies are single points on a mesh of 20 k-points in the whole zone, in a single layer along the normal, with a Gaussian smearing of 0.15 eV extrapolated to none, and with the search for lower electronic states on. Those in PBEsol and RPBE are on r²SCAN's structures, scaled evenly to each method's own bulk volume. The plane waves fade out smoothly around 540 eV in r²SCAN, 510 eV in PBEsol and 510 eV in RPBE. The segregation energy is the cost of moving the guest to the boundary from the perfect crystal, so a negative one favours the boundary. In the perfect crystal the guest has the lowest of 3 forms that r²SCAN relaxed, in holes that a learned potential proposed or in an atom's place. That cell is fixed, and has 144 sites and 72 k-points. Any of the host's atoms that are gained or lost count at the bulk's energy. The clean boundary has the same cutoffs and k-points.", "method_of_the_resistance": "Landauer transmission at zero bias between two semi-infinite perfect crystals, from plane-wave PAW DFT in our DFT code, in r²SCAN, PBEsol and LAK (the meta-GGA of Lebeda, Aschebrock and Kümmel), all on one structure. The junction's potential comes from a slab of 353 atoms, with about 15 Å or more of each crystal, k-points that span 38 Å or more, a Gaussian smearing of 0.1 eV and no search for lower electronic states. Each crystal's potential comes from a bulk run of its own. The plane waves fade out smoothly around 540 eV in r²SCAN, 510 eV in PBEsol and 570 eV in LAK. The conductance per area, G, is averaged over the electrons' energies at 300 K, with the atoms at rest, and is summed over 52 inequivalent k-points in r²SCAN, on a fixed mesh of 10×10. With G₁ and G₂ the perfect crystals' ballistic conductances, the specific resistance is 1/G − (1/G₁ + 1/G₂)/2, a formula that takes the arriving electrons' directions to be randomised. 1 fΩ m² is 10⁻¹⁵ Ω m². The junction is one boundary of the periodic cell, cut midway to the next on each side, and not relaxed again. The program's second, refined self-consistent run was left out.", "structure_found_by": "The clean boundary is the lowest that r²SCAN relaxed after a search on learned potentials. The learned potential PET-MAD relaxed one C atom in each of 190 of the boundary's holes, which gave 141 unlike sites that lie within 4 Å of its plane and beside a disturbed atom. This series takes that potential's three lowest, and others spread evenly over its ranks. This one was number 17 from the lowest, and r²SCAN relaxed it, with no annealing. The guests repeat with the cell.", "tests": "For three lone O and C atoms at such boundaries in Ru and Cu, finer meshes at the boundary changed the segregation energy by at most 0.025 eV (2.5%). A finer sum over k-points, with 15 Å of each crystal in place of 11, changed the added resistance by at most 3% of itself. Thicker grains weren't tested with a guest. Without one, grains about 1.7 times as thick changed the resistance by 7% in MoSi2, by 4% in Cu and by under 2% in seven other conductors. On 15 ordered grain boundaries in 11 conductors, 25 Å of each crystal in the slab changed the resistance by at most 0.5%. As a second code, SIESTA with TBtrans repeated 21 of our smaller general boundaries and faults in PBEsol, on the same structures and by the same formula. Of those, 9 had guests, and all were drawn at random. Our DFT code's whole resistance differed from SIESTA's by a median 0.9%, and by at most 19%.", "lab_check": "We found no usable measurement of what a known amount of an impurity adds to a boundary's resistance. On elemental metals' clean boundaries this method missed its lab check, as in earlier studies, since real polycrystals resisted up to several times as much. These energies haven't been compared with measurements.", "geometry": {"chosen": "At random, from the boundaries with unlike planes on the two sides that fit a small periodic cell, are turned by over 15° and lie over 10° from a symmetric one, leaving out those near Σ3 to Σ11. It stands for a general boundary, but isn't a draw from a real film's.", "lower grain": {"plane": "(3 -4 0)", "along_x": "[4 3 1]"}, "upper grain": {"plane": "(2 -11 10)", "along_x": "[5 0 -1]"}, "disorientation_deg": 52.2, "that_smallest_equivalent_rotation's_axis_from_the_boundary's_normal_deg": 90, "sigma": 75, "largest_strain_of_either_grain_in_the_plane_percent": 0.0, "r²SCAN_lattice_constants_A": [3.801, 3.801, 3.801]}, "guests_per_nm2": 0.92, "segregation_energy_eV": {"r²SCAN": -0.61, "PBEsol": -0.59, "RPBE": -0.48}, "resistance": {"r²SCAN": {"specific_resistance_fOhm_m2": 0.422, "conductance_per_fOhm_m2": 1.174, "perfect_crystal's_ballistic_conductance_per_fOhm_m2": {"lower grain": 2.34, "upper grain": 2.32}, "percent_of_channels_reflected": {"lower grain": 49.8, "upper grain": 49.3}, "percent_that_must_reflect_for_want_of_a_channel_at_the_same_wavevector_of_this_cell": {"lower grain": 3.0, "upper grain": 2.0}, "change_in_the_resistance_on_every_other_k_point_percent": 0.6}, "PBEsol": {"specific_resistance_fOhm_m2": 0.431, "conductance_per_fOhm_m2": 1.159, "perfect_crystal's_ballistic_conductance_per_fOhm_m2": {"lower grain": 2.33, "upper grain": 2.3}, "percent_of_channels_reflected": {"lower grain": 50.2, "upper grain": 49.6}, "percent_that_must_reflect_for_want_of_a_channel_at_the_same_wavevector_of_this_cell": {"lower grain": 3.0, "upper grain": 2.0}, "change_in_the_resistance_on_every_other_k_point_percent": 0.5}, "LAK": {"specific_resistance_fOhm_m2": 0.412, "conductance_per_fOhm_m2": 1.192, "perfect_crystal's_ballistic_conductance_per_fOhm_m2": {"lower grain": 2.35, "upper grain": 2.33}, "percent_of_channels_reflected": {"lower grain": 49.3, "upper grain": 48.9}, "percent_that_must_reflect_for_want_of_a_channel_at_the_same_wavevector_of_this_cell": {"lower grain": 3.0, "upper grain": 2.0}, "change_in_the_resistance_on_every_other_k_point_percent": 0.2}}, "its_range_across_methods_as_percent_of_their_mean": 4.4, "resistivity_that_one_such_boundary_across_a_line_every_10_nm_would_add_uOhm_cm": {"r²SCAN": 4.22, "PBEsol": 4.31, "LAK": 4.12}, "the_clean_boundary": {"r²SCAN_energy_J_m2": 1.53, "specific_resistance_fOhm_m2": {"r²SCAN": 0.414, "PBEsol": 0.423, "LAK": 0.403}}, "added_resistance": {"fOhm_m2": {"r²SCAN": 0.008, "PBEsol": 0.007, "LAK": 0.01}, "as_percent_of_the_clean": {"r²SCAN": 2.0, "PBEsol": 1.7, "LAK": 2.4}, "agreement": "Every method has the resistance rise.", "fOhm_m2_on_every_other_k_point": {"r²SCAN": 0.009, "PBEsol": 0.007, "LAK": 0.01}}, "the_boundary": {"about": "In r²SCAN, against the perfect crystal with as many atoms. An atom is disturbed if its dozen or so nearest neighbours lie, as a root mean square, over 0.27 Å from their places on either side. Those counts, the distances and the holes are of the host's atoms alone. A guest's neighbours reach to 1.25 times its shortest bond to another element, allowing for the atoms' sizes.", "guests": [{"height_over_the_boundary's_plane_A": 0.1, "neighbours_A": [["Rh", 1.93], ["Rh", 1.94], ["Rh", 1.98], ["Rh", 2.03], ["Rh", 2.1]], "Voronoi_volume_A3": 9.6, "Bader_charge_e": -0.53}], "the_guest_in_the_bulk": {"sort": "an added atom", "neighbours_A": [["Rh", 2.0], ["Rh", 2.0], ["Rh", 2.0], ["Rh", 2.0], ["Rh", 2.0], ["Rh", 2.0]], "Voronoi_volume_A3": 8.0, "Bader_charge_e": -0.59}, "farthest_that_a_host_atom_moved_A": 0.14, "with_the_guests": {"repeat's_area_A2": 108.3, "excess_volume_A3_per_A2": 0.35, "disturbed_atoms_per_nm2": 36.0, "thickness_of_their_layer_A": 7.6, "change_in_pairs_within_3.24_A_per_nm2": {"Rh–Rh": -22.2}, "shortest_distances_A": {"Rh–Rh": {"here": 2.45, "in_the_bulk": 2.69}}, "roomiest_hole's_distance_to_its_atoms_A": {"here": 2.18, "in_the_bulk": 1.9}}, "clean": {"repeat's_area_A2": 108.3, "excess_volume_A3_per_A2": 0.29, "disturbed_atoms_per_nm2": 36.0, "thickness_of_their_layer_A": 7.5, "change_in_pairs_within_3.24_A_per_nm2": {"Rh–Rh": -22.2}, "shortest_distances_A": {"Rh–Rh": {"here": 2.46, "in_the_bulk": 2.69}}, "roomiest_hole's_distance_to_its_atoms_A": {"here": 2.19, "in_the_bulk": 1.9}}}, "structure": {"repeat_in_the_plane_A": [[9.6897, 0.0, 0.0], [2.2361, 11.1804, 0.0]], "lower_crystal": {"fills_the_heights_below_A": 0.0, "vectors_A": [[0.7454, 3.7268, 0.0], [-8.9443, 3.7268, 0.0], [-2.6088, 0.5218, 0.3801]], "atoms_A": [["Rh", 6.895, 3.466, -0.19]]}, "atoms_between_A": [["Rh", 5.024, 7.708, 0.183], ["Rh", 3.546, 0.262, 0.194], ["Rh", 4.291, 3.989, 0.194], ["Rh", 2.424, 8.237, 0.557], ["Rh", 0.936, 0.782, 0.579], ["Rh", 1.679, 4.508, 0.582], ["Rh", 9.497, 8.754, 0.923], ["Rh", 8.01, 1.303, 0.947], ["Rh", 8.763, 5.04, 0.963], ["Rh", 5.41, 1.832, 1.327], ["Rh", 6.888, 9.27, 1.333], ["Rh", 6.149, 5.556, 1.337], ["Rh", 3.537, 6.065, 1.698], ["Rh", 4.291, 9.808, 1.71], ["Rh", 2.802, 2.351, 1.716], ["Rh", 11.367, 10.322, 2.075], ["Rh", 10.619, 6.602, 2.076], ["Rh", 9.872, 2.871, 2.097], ["Rh", 8.749, 10.835, 2.449], ["Rh", 8.003, 7.126, 2.475], ["Rh", 7.267, 3.401, 2.48], ["Rh", 3.914, 0.198, 2.841], ["Rh", 5.391, 7.634, 2.852], ["Rh", 4.658, 3.915, 2.854], ["Rh", 2.8, 8.167, 3.2], ["Rh", 1.307, 0.721, 3.243], ["Rh", 2.048, 4.414, 3.251], ["Rh", 8.368, 1.229, 3.58], ["Rh", 9.878, 8.682, 3.586], ["Rh", 9.125, 4.967, 3.614], ["Rh", 7.243, 9.206, 3.985], ["Rh", 5.782, 1.755, 4.004], ["Rh", 6.516, 5.491, 4.017], ["Rh", 4.664, 9.769, 4.355], ["Rh", 3.897, 5.982, 4.366], ["Rh", 3.176, 2.269, 4.381], ["Rh", 1.323, 6.512, 4.701], ["Rh", 2.07, 10.243, 4.737], ["Rh", 0.546, 2.779, 4.765], ["Rh", 9.086, 10.747, 5.072], ["Rh", 8.379, 7.055, 5.122], ["Rh", 7.639, 3.338, 5.186], ["Rh", 5.045, 3.802, 5.482], ["Rh", 4.306, 0.168, 5.5], ["Rh", 5.766, 7.575, 5.538], ["Rh", 3.195, 8.125, 5.811], ["Rh", 1.714, 0.698, 5.978], ["Rh", 2.376, 4.228, 5.981], ["Rh", 8.741, 1.054, 6.154], ["Rh", 10.286, 8.599, 6.205], ["Rh", 9.482, 4.907, 6.278], ["Rh", 6.882, 5.489, 6.684], ["Rh", 7.626, 9.131, 6.685], ["Rh", 6.217, 1.761, 6.762], ["Rh", 5.113, 9.675, 6.936], ["Rh", 4.331, 5.792, 6.996], ["Rh", 1.652, 6.481, 7.299], ["Rh", 10.194, 2.714, 7.396], ["Rh", 2.517, 10.28, 7.539], ["Rh", 9.537, 10.533, 7.61], ["Rh", 8.817, 6.954, 7.718], ["Rh", 4.059, 3.194, 7.804], ["Rh", 4.324, 0.487, 8.046], ["Rh", 7.852, 3.869, 8.3], ["Rh", 3.71, 7.973, 8.378], ["Rh", 6.295, 7.574, 8.429], ["C", 3.127, 5.957, 8.507], ["Rh", 8.2, 1.392, 8.624], ["Rh", 10.749, 8.537, 8.81], ["Rh", 1.852, 4.415, 8.87], ["Rh", 2.182, 1.726, 8.984], ["Rh", 5.569, 5.008, 9.253], ["Rh", 4.652, 10.311, 9.302], ["Rh", 5.871, 2.313, 9.449], ["Rh", 8.384, 10.882, 9.767], ["Rh", 8.535, 8.27, 9.848], ["Rh", 9.214, 5.546, 9.868], ["Rh", 9.661, 2.922, 10.039], ["Rh", 0.242, 0.243, 10.153], ["Rh", 3.32, 6.17, 10.419], ["Rh", 3.693, 3.435, 10.487], ["Rh", 2.867, 8.866, 10.548], ["Rh", 3.985, 0.784, 10.708], ["Rh", 6.485, 9.298, 10.814], ["Rh", 6.888, 6.64, 10.871], ["Rh", 7.344, 3.998, 10.972], ["Rh", 7.727, 1.328, 11.204], ["Rh", 10.269, 9.844, 11.277], ["Rh", 10.661, 7.23, 11.356], ["Rh", 1.397, 4.582, 11.531], ["Rh", 1.779, 1.889, 11.674], ["Rh", 4.359, 10.436, 11.922], ["Rh", 4.711, 7.754, 11.996], ["Rh", 5.108, 5.09, 12.026], ["Rh", 5.486, 2.442, 12.165], ["Rh", 8.088, 10.951, 12.363], ["Rh", 8.424, 8.294, 12.476], ["Rh", 8.818, 5.651, 12.514], ["Rh", 9.205, 2.989, 12.667], ["Rh", 9.55, 0.319, 12.841], ["Rh", 2.482, 8.853, 13.06], ["Rh", 2.839, 6.194, 13.084], ["Rh", 3.231, 3.526, 13.166], ["Rh", 3.62, 0.882, 13.371], ["Rh", 6.225, 9.401, 13.506], ["Rh", 6.593, 6.734, 13.582], ["Rh", 6.961, 4.08, 13.679], ["Rh", 7.328, 1.416, 13.844], ["Rh", 9.93, 9.935, 13.999], ["Rh", 10.302, 7.284, 14.099], ["Rh", 0.985, 4.626, 14.184], ["Rh", 1.367, 1.961, 14.331], ["Rh", 3.982, 10.494, 14.535], ["Rh", 4.358, 7.825, 14.625], ["Rh", 4.728, 5.167, 14.672], ["Rh", 5.109, 2.521, 14.85], ["Rh", 7.711, 11.043, 15.027], ["Rh", 8.072, 8.382, 15.136]], "upper_crystal": {"fills_the_heights_above_A": 15.174, "vectors_A": [[9.6897, 0.0, 0.0], [2.2361, 11.1804, 0.0], [0.3727, -2.6585, 0.1267]], "atoms_A": [["Rh", 8.452, 5.719, 15.237]]}}, "run_times": ["relaxations of the guest in the boundary's holes, on the learned potential PET-MAD (236 atoms): 801 s on 32 vCPUs (AMD EPYC).", "r²SCAN relaxation of the boundary with its guest, in our DFT code (236 atoms): 227 s on 32 vCPUs (AMD EPYC).", "r²SCAN single points of the grains' perfect crystals, in our DFT code, 2 runs (1 atoms): 9 to 11 s each on one H200.", "r²SCAN relaxation of the clean boundary, in our DFT code (234 atoms): 13 s on one H200.", "relaxations of the guest in the perfect crystal's holes, on the learned potential PET-MAD (145 atoms): 53 s on 32 vCPUs (Intel Xeon).", "r²SCAN relaxation of the guest in the perfect crystal, in our DFT code, 3 runs (144 to 145 atoms): 11 to 31 s each on one H200.", "r²SCAN single point of the perfect supercell, in our DFT code, 2 runs (144 atoms): 12 to 71 s each on one H200.", "r²SCAN single point of the guest in the perfect crystal, in our DFT code (145 atoms): 90 s on one H200.", "PBEsol relaxation of the bulk, in our DFT code (1 atoms): 6 s on 16 vCPUs (AMD EPYC).", "PBEsol single point of the guest in the perfect crystal, in our DFT code (145 atoms): 71 s on one H200.", "PBEsol single point of the perfect supercell, in our DFT code (144 atoms): 40 s on one H200.", "RPBE relaxation of the bulk, in our DFT code (1 atoms): 6 s on 16 vCPUs (AMD EPYC).", "RPBE single point of the guest in the perfect crystal, in our DFT code (145 atoms): 49 s on one H200.", "RPBE single point of the perfect supercell, in our DFT code (144 atoms): 49 s on one H200.", "r²SCAN single point of the bicrystal with its guests, in our DFT code (236 atoms): 101 s on one H100.", "PBEsol single point of the bicrystal with its guests, in our DFT code (236 atoms): 52 s on one H100.", "PBEsol single points of the grains' perfect crystals, in our DFT code (1 atoms): 9 s on one H200.", "RPBE single point of the bicrystal with its guests, in our DFT code (236 atoms): 92 s on one H100.", "RPBE single points of the grains' perfect crystals, in our DFT code (1 atoms): 26 s on one H200.", "r²SCAN single point of the bicrystal, in our DFT code (234 atoms): 86 s on one H200.", "PBEsol single point of the bicrystal, in our DFT code (234 atoms): 45 s on one H200.", "RPBE single point of the bicrystal, in our DFT code (234 atoms): 47 s on one H200.", "r²SCAN transmission in our DFT code (353 atoms): 367 s on one H100.", "PBEsol transmission in our DFT code (353 atoms): 351 s on one H100.", "LAK transmission in our DFT code (353 atoms): 400 s on one H100.", "r²SCAN transmission in our DFT code (352 atoms): 348 s on one H200.", "PBEsol transmission in our DFT code (352 atoms): 301 s on one H200.", "LAK transmission in our DFT code (352 atoms): 393 s on one H200.", "r²SCAN relaxation of the boundary with its guests taken out again, in our DFT code (234 atoms): 19 s on one H100."]}